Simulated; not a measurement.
{"formula": "RaY2Si2S8", "space_group": "Cc", "property": "relaxed structure and formation energy", "method": {"name": "r²SCAN", "program": "dft", "known_error": "On compounds other than oxides and halides in our tests, it missed measured formation enthalpies by 0.06 eV per atom and volumes by 1.6% on average."}, "notes": ["A learned potential took the relaxation's first steps, and DFT finished it. No distortion of lower symmetry was looked for, except any that an order of spins or orbitals brings, so the crystal may be unstable against one.", "The values with spin–orbit coupling rest on a further run, with no atom moved. All the others leave it out.", "The hull is built from a list of measured and predicted phases of these elements, in the same method. Most of those were relaxed by a learned potential and then loosely by DFT, which in a few left the potential's cell as it was.", "In our tests the cohesive energies of 22 transition metals missed by 0.4 eV per atom on average, and a compound carries its elements' errors in proportion.", "A label such as Y1 counts that element's sites, in the structure's order.", "Our list of phases has no other structure of this formula, so none was compared.", "Nearly all the compounds of Ra from which the hull is built are copies of like elements' compounds, so a missing competing phase is likelier than usual.", "Radium has no stable isotope, so this crystal is radioactive.", "The gap in r²SCAN is typically 20 to 30% too narrow, by our tests."], "values": {"formation_energy_eV_per_atom": -1.684, "energy_above_hull_meV_per_atom": 6, "cohesive_energy_eV_per_atom": 4.97, "band_gap_eV": 3.19, "gap_is_direct": false, "least_direct_gap_eV": 3.22, "density_g_per_cm3": 3.76, "volume_Å3_per_atom": 24.32, "magnetic_order": "none", "formation_energy_with_spin_orbit_eV_per_atom": -1.684, "band_gap_with_spin_orbit_eV": 3.18, "least_direct_gap_with_spin_orbit_eV": 3.21, "dimensions_of_bonding": 3, "is_polar": true, "nearest_neighbours_Å": {"Si–S": 2.1, "Y–S": 2.72, "Ra–S": 3.13}, "neighbours": {"Ra": "8 S at 3.13 to 3.75 Å and 3 Si (1 at 3.76, 1 at 3.82 and 1 at 3.88 Å) [1 more S at 3.92 Å]", "Y1": "8 S at 2.82 to 3.07 Å", "Y2": "7 S (6 at 2.72 to 2.90 and 1 at 3.41 Å) [1 more S at 3.74 Å]", "Si1 and Si2": "4 S at 2.10 to 2.17 Å [SiS₄ tetrahedron, angles 101 to 122°]", "S1, S2 and S8": "1 Si at 2.14 to 2.17 Å, 2 Y at 2.84 to 3.07 Å and 1 Ra at 3.25 to 3.30 Å", "S3": "1 Si at 2.12 Å, 2 Y at 2.82 and 2.86 Å and 1 Ra at 3.69 Å", "S4": "1 Si at 2.14 Å, 3 Y (1 at 2.85, 1 at 3.02 and 1 at 3.41 Å) and 1 Ra at 3.75 Å", "S5": "1 Si at 2.11 Å, 1 Y at 2.82 Å and 2 Ra at 3.13 and 3.24 Å", "S6": "1 Si at 2.10 Å, 1 Y at 2.76 Å and 1 Ra at 3.13 Å", "S7": "1 Si at 2.11 Å and 2 Y at 2.72 and 2.92 Å"}, "shortest_distances_of_other_pairs_Å": {"Y–Si": 3.54}, "lowest_mixture_of_other_formulas": [{"formula": "Y4Si3S12", "space_group": "P2_1/c", "share_of_atoms": 0.731, "formation_energy_eV_per_atom": -1.633, "structure_is_by_analogy": true}, {"formula": "Ra2SiS4", "space_group": "Pnma", "share_of_atoms": 0.269, "formation_energy_eV_per_atom": -1.843, "structure_is_by_analogy": true}], "energy_above_that_mixture_meV_per_atom": 6}, "structure": {"cell": {"a": 15.332, "b": 9.339, "c": 10.275, "beta": 120.74}, "sites": [["Ra", "4a", 0, 0.0562, 0], ["Y", "4a", 0.1612, 0.4034, 0.4907], ["Y", "4a", 0.3174, 0.0756, 0.0058], ["Si", "4a", 0.2378, 0.2725, 0.2255], ["Si", "4a", 0.3943, 0.2174, 0.7602], ["S", "4a", 0.1619, 0.268, 0.9832], ["S", "4a", 0.1794, 0.1504, 0.3441], ["S", "4a", 0.2212, 0.4843, 0.2832], ["S", "4a", 0.2455, 0.1465, 0.6977], ["S", "4a", 0.3746, 0.4216, 0.6622], ["S", "4a", 0.3802, 0.185, 0.2898], ["S", "4a", 0.4782, 0.0929, 0.6913], ["S", "4a", 0.4828, 0.2081, 0.0019]], "relaxed_in": "r²SCAN", "before_relaxation": {"source": "a guess, made by putting other elements into another crystal's structure, with its cell estimated from like compounds, by learned potentials and a fit to DFT's volumes", "space_group": "Cc", "cell": {"a": 15.35, "b": 9.326, "c": 10.191, "beta": 120.22}, "sites": [["Ra", "4a", 0, 0.0537, 0], ["Y", "4a", 0.1582, 0.4032, 0.4899], ["Y", "4a", 0.3139, 0.0712, 0.0055], ["Si", "4a", 0.2365, 0.2738, 0.2257], ["Si", "4a", 0.3934, 0.217, 0.7602], ["S", "4a", 0.161, 0.269, 0.9827], ["S", "4a", 0.1761, 0.1518, 0.3435], ["S", "4a", 0.2197, 0.4864, 0.2836], ["S", "4a", 0.2453, 0.1434, 0.698], ["S", "4a", 0.3702, 0.4203, 0.6582], ["S", "4a", 0.3778, 0.1836, 0.2915], ["S", "4a", 0.4775, 0.0921, 0.6911], ["S", "4a", 0.4793, 0.206, 0.0024]]}}, "notes_on_the_results": {"notes": ["Through its 8 S, Ra shares edges with 5 Y and 3 Si, and corners with 2 Ra, 4 Y and 2 Si. Through its 8 S, Y1 shares edges with 3 Ra, 1 Y and 4 Si, and corners with 2 Ra and 6 Y. Through its 7 S, Y2 shares edges with 2 Ra, 1 Y and 3 Si, and corners with 2 Ra, 6 Y and 1 Si. Through its 4 S, Si1 shares edges with 2 Ra and 3 Y, and a corner with 1 Y. Through its 4 S, Si2 shares edges with 1 Ra and 4 Y, and corners with 2 Ra.", "The formation energy is relative to bcc Ra, hcp Y (ferromagnetic in r²SCAN, unlike the real metal; the moments lower that metal by about 40 meV per Y atom), diamond Si and orthorhombic S₈.", "The relaxed crystal is itself among the listed phases, one built by analogy with a form of BaLa₂Si₂S₈.", "No moments survive from a start with parallel spins.", "The band gap is indirect, from the zone-boundary point k = (0.5, 0.5, 0) to a point near k = (0.1, 0.31, −0.29). At their nearest, the two edges' k-points lie 0.29 Å⁻¹ apart. The least direct gap lies at the zone-boundary point k = (0.5, 0.5, 0). Here k is in the reciprocal axes of the conventional cell."]}, "run_times": {"relaxation_and_ground_state": ["The learned potential PET-MAD, first guess at the structure, which DFT may not use (26 atoms): 16 s on 4 vCPUs (Intel Xeon).", "r²SCAN single point, 2 runs (26 atoms): 21 s (60 k-points) and 36 s (16 k-points, spin-polarised) on 16 vCPUs (Intel Xeon).", "r²SCAN single point (26 atoms, 16 k-points): 33 s on 4 vCPUs (Intel Xeon).", "r²SCAN relaxation (26 atoms, 16 k-points, 9 steps): 88 s on 16 vCPUs (AMD EPYC).", "r²SCAN single point with band energies, 3 runs (26 atoms, 16 k-points): from 32 s (bands at 30 k-points) to 68 s (bands at 52 k-points) on 16 vCPUs, summing to 2.4 min.", "r²SCAN+SOC single point with band energies (26 atoms, 16 k-points, bands at 12 k-points): 3.1 min on 16 vCPUs (Intel Xeon).", "Together these used 2.2 vCPU-hours."]}}